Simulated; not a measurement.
{"material": "amorphous Ge₃₁In₁₈S₄₁Te₁₀", "family": "infrared chalcogenide glasses", "design": {"base": "S", "second": "Te", "second_percent": 10, "third": "Ge", "third_percent": 31, "fourth": "In", "fourth_percent": 18}, "nominal_atomic_percent": {"Ge": 31.0, "In": 18.0, "S": 41.0, "Te": 10.0}, "method": "One cell of this glass, which learned potentials quenched from the melt and DFT then relaxed. One cell's values scatter about the glass's. The melts were cooled under a load, which was chosen to bring six trial glasses near their measured densities. So fast a quench leaves more disorder than a real glass has, and the composition may really crystallise or unmix. VASP then calculated the cells in r²SCAN+rVV10 at one k-point, without spin. A cell counts as relaxed if no force is over 0.15 eV/Å. A learned potential proposes how the ions follow a strain or a field, and directions in which it slides are pinned. That can leave one cell's modulus a fifth too high. The moduli are Voigt's averages, an upper bound. Neighbours are counted within 0.4 Å of the sum of their covalent radii but not across four-membered rings, and their means are over the atoms. The mean bond length averages each kind of bond's median. The formation energy is from the elements' crystals and molecules, whose runs had their own cutoff and k-meshes, with no correction. The electrons' responses are plain r²SCAN's. The spectrum is of independent electrons on a finer mesh, with the empty bands raised by HSE06's shift. Tauc's line is fitted where α is 100,000 to 400,000 per cm. The index is at 1550 nm, from that spectrum alone. The index leaves out the defects' absorption, below the Tauc gap or under 0.25 eV in r²SCAN. A nearly gapless cell's index can be a fifth from the others'.", "check_against_measurements": {"summary": "Against measurements on chalcogenide films and glasses, this method's mean error, and its root-mean-square error in a change, were: density 3% low and 4% (32 cases, and 1 with no value); Young's modulus 14% low and 20% (32 cases); index 7% high and 11% (18 cases); dielectric constant κ 4% high and 24% (8 cases, and 2 with no value); Tauc gap 22% low and 29% (27 cases). Over amorphous materials of all sorts, they were 1% high and 2% for 50 bond lengths, and 1% high and 13% for 53 coordination numbers. Between like materials the Tauc gap did no better than predicting no change. There were too few cases to judge dielectric constant κ. No formation energy or thermal conductivity was compared.", "properties": {"density": {"bar": "met", "least_change_taken_as_resolved": "10%"}, "Young's modulus": {"bar": "missed, with an error in a change of 20%, against a bar of 13% and 44% for predicting no change", "least_change_taken_as_resolved": "22%"}, "refractive index": {"bar": "missed, with an error in a change of 11%, against a bar of 3.5% and 22% for predicting no change", "least_change_taken_as_resolved": "13%"}, "mean bond length": {"bar": "missed, with an error in a change of 2.7% among films, against a bar of 2% and 22% for predicting no change", "least_change_taken_as_resolved": "4%"}, "mean coordination number": {"bar": "missed, with an error in a change of 13% (15% among films), against a bar of 10% and 69% for predicting no change", "least_change_taken_as_resolved": "17%"}}, "failed": {"Tauc gap, between like materials": "an error in a change of 29%, against a bar of 9% and 24% for predicting no change"}}, "atoms_in_the_cell": {"Ge": 31, "In": 18, "S": 41, "Te": 10}, "density_g_per_cm3": 4.583, "youngs_modulus_gpa": 38.23, "mean_coordination": 3.38, "mean_bond_length_angstrom": 2.567, "formation_energy_ev_per_atom": -0.278, "static_dielectric_constant": 25.332, "refractive_index": 3.752, "tauc_gap_ev": 0.623, "bulk_modulus_gpa": 31.149, "shear_modulus_gpa": 14.756, "electronic_dielectric_constant": 11.663, "hse06_gap_between_levels_at_gamma_ev": 0.921, "failures": [], "structure_from_the_learned_potential": {"cubic_cell_side_angstrom": 13.56, "positions_angstrom": {"Ge": [[4.482, 7.073, 6.101], [10.09, 9.243, 13.094], [1.801, 11.447, 1.75], [1.162, 5.55, 5.161], [5.15, 0.128, 6.312], [3.904, 10.795, 8.12], [10.907, 2.99, 4.754], [13.224, 5.048, 2.067], [11.216, 10.062, 9.301], [8.968, 11.408, 4.052], [3.655, 5.585, 7.953], [12.191, 8.761, 1.489], [2.4, 13.096, 10.097], [2.25, 5.827, 12.736], [2.149, 2.003, 6.046], [7.005, 7.449, 5.93], [3.526, 9.371, 6.021], [12.69, 9.547, 5.72], [8.204, 9.531, 11.407], [9.407, 0.522, 0.099], [7.453, 8.541, 9.144], [2.024, 3.264, 11.806], [1.512, 1.73, 0.269], [2.697, 1.541, 2.506], [12.334, 13.234, 6.424], [10.419, 1.219, 8.388], [0.418, 5.935, 8.671], [7.522, 0.297, 4.311], [7.609, 9.875, 5.664], [6.513, 5.242, 10.487], [13.244, 0.823, 9.881]], "In": [[5.156, 1.913, 9.816], [12.011, 12.885, 0.004], [8.063, 7.969, 2.284], [5.497, 5.844, 0.87], [10.968, 7.076, 11.879], [12.953, 0.701, 3.787], [2.568, 7.492, 2.495], [10.564, 6.677, 4.704], [4.958, 2.112, 13.377], [6.054, 11.908, 12.893], [6.174, 11.869, 9.158], [5.323, 1.576, 3.295], [5.152, 10.295, 2.789], [10.866, 6.55, 8.204], [8.721, 3.899, 1.555], [8.342, 3.081, 8.301], [4.221, 8.549, 11.424], [11.874, 3.371, 12.644]], "S": [[13.457, 3.124, 10.759], [6.216, 3.636, 1.898], [8.037, 6.255, 4.339], [12.785, 1.799, 0.878], [3.445, 5.915, 4.435], [10.829, 4.637, 2.944], [10.435, 8.54, 3.058], [5.282, 8.157, 9.044], [13.517, 7.226, 2.972], [2.643, 9.726, 3.884], [9.48, 2.763, 12.909], [11.045, 0.426, 10.439], [7.115, 0.349, 0.333], [2.932, 5.111, 1.289], [8.084, 6.75, 7.844], [3.182, 12.935, 7.521], [2.46, 6.269, 9.723], [4.334, 12.003, 1.269], [2.711, 2.053, 9.89], [8.1, 6.218, 0.475], [10.117, 13.083, 6.872], [5.413, 4.314, 8.536], [6.268, 9.353, 12.699], [7.992, 10.384, 7.851], [7.693, 10.543, 2.234], [5.429, 7.792, 2.49], [10.724, 8.542, 6.558], [11.529, 5.013, 6.272], [4.466, 2.319, 5.745], [12.571, 5.639, 13.4], [6.592, 0.658, 8.188], [7.997, 11.743, 10.962], [4.708, 13.049, 11.027], [12.661, 1.677, 7.676], [1.428, 2.845, 3.916], [12.376, 7.959, 9.774], [1.909, 4.284, 7.116], [4.64, 6.033, 12.051], [5.48, 10.646, 5.266], [1.93, 13.176, 3.435], [6.601, 3.074, 11.421]], "Te": [[10.004, 4.925, 10.31], [8.193, 2.793, 5.352], [1.011, 7.826, 6.727], [2.137, 8.696, 13.52], [12.34, 11.439, 2.424], [2.298, 10.087, 10.049], [1.39, 12.874, 12.871], [12.016, 10.584, 11.87], [9.518, 1.203, 2.667], [13.31, 11.191, 7.939]]}}, "structure_relaxed_by_dft": {"cubic_cell_side_angstrom": 13.578, "positions_angstrom": {"Ge": [[4.43, 7.033, 6.144], [10.24, 9.336, 13.135], [2.061, 11.52, 1.889], [1.114, 5.635, 5.1], [4.908, 0.12, 6.32], [3.83, 10.874, 8.068], [10.93, 3.087, 4.863], [13.231, 5.152, 2.129], [11.2, 10.131, 9.406], [9.394, 10.712, 3.874], [3.587, 5.523, 7.954], [12.246, 8.945, 1.497], [2.288, 13.1, 10.21], [2.184, 5.815, 12.619], [1.963, 2.04, 6.004], [6.953, 7.29, 5.993], [3.764, 9.437, 5.963], [12.651, 9.605, 5.762], [8.299, 9.51, 11.377], [9.527, 0.479, 0.225], [7.481, 8.512, 9.128], [1.957, 3.284, 11.757], [1.699, 1.752, 0.235], [2.784, 1.707, 2.563], [12.128, 13.159, 6.283], [10.248, 1.177, 8.401], [0.367, 6.003, 8.592], [7.673, 0.434, 4.624], [7.73, 9.614, 5.643], [6.496, 5.186, 10.503], [13.201, 0.822, 9.721]], "In": [[5.166, 1.837, 9.897], [12.17, 12.922, 0.039], [8.0, 7.864, 2.213], [5.454, 5.782, 0.782], [11.094, 7.141, 11.943], [12.976, 0.913, 3.717], [2.551, 7.548, 2.424], [10.529, 6.667, 4.777], [5.027, 1.911, 13.539], [6.127, 11.883, 12.825], [6.158, 11.823, 9.046], [5.401, 1.587, 3.438], [5.277, 10.278, 2.765], [10.865, 6.526, 8.309], [8.739, 3.896, 1.589], [8.217, 3.162, 8.428], [4.206, 8.598, 11.449], [11.877, 3.377, 12.606]], "S": [[13.456, 3.153, 10.693], [6.22, 3.646, 1.897], [8.029, 6.218, 4.319], [12.913, 1.827, 0.817], [3.396, 5.972, 4.405], [10.83, 4.749, 2.954], [10.377, 8.553, 3.065], [5.305, 8.195, 9.054], [13.497, 7.394, 2.95], [2.744, 9.782, 3.926], [9.501, 2.688, 13.006], [11.067, 0.415, 10.453], [7.244, 0.254, 0.349], [2.873, 5.137, 1.208], [8.088, 6.635, 7.911], [2.96, 12.963, 7.599], [2.407, 6.346, 9.666], [4.482, 12.072, 1.313], [2.703, 2.092, 9.903], [8.116, 6.17, 0.382], [9.925, 13.042, 6.893], [5.366, 4.275, 8.554], [6.352, 9.322, 12.676], [8.055, 10.324, 7.797], [7.821, 10.428, 2.103], [5.398, 7.745, 2.432], [10.717, 8.502, 6.583], [11.583, 5.015, 6.34], [4.281, 2.343, 5.84], [12.653, 5.626, 13.447], [6.514, 0.644, 8.125], [7.998, 11.713, 10.847], [4.692, 12.998, 11.015], [12.468, 1.628, 7.564], [1.403, 3.004, 3.899], [12.386, 8.031, 9.776], [1.771, 4.363, 7.093], [4.591, 6.041, 11.987], [5.708, 10.666, 5.237], [1.977, 13.34, 3.471], [6.518, 3.044, 11.563]], "Te": [[9.984, 4.979, 10.505], [8.176, 2.977, 5.432], [1.009, 7.919, 6.687], [2.127, 8.909, 13.536], [12.457, 11.473, 2.508], [2.254, 10.069, 9.974], [1.549, 12.838, 13.016], [12.204, 10.647, 11.893], [9.574, 1.209, 2.806], [13.221, 11.22, 7.958]]}}, "run_times": ["melt and quench on a learned NEP in LAMMPS, and an anneal on PET-MAD-S 1.6, 6 runs (100 atoms): 1,220 to 1,262 s each on 4 vCPUs (AMD EPYC).", "r²SCAN+rVV10 relaxation in VASP, 6 runs (100 atoms): 343 to 849 s each on 16 vCPUs (AMD EPYC).", "r²SCAN response to a field in VASP, 4 runs (100 atoms): 1,735 to 3,327 s each on 16 vCPUs (AMD EPYC, Intel Xeon).", "r²SCAN+rVV10 force constants in VASP, 4 runs (100 atoms): 420 to 1,093 s each on 16 vCPUs (AMD EPYC, Intel Xeon).", "r²SCAN+rVV10 elastic constants in VASP, 6 runs (100 atoms): 592 to 1,125 s each on 16 vCPUs (AMD EPYC, Intel Xeon).", "HSE06 levels in VASP, 4 runs (100 atoms): 164 to 282 s each on 16 vCPUs (AMD EPYC).", "r²SCAN optical spectrum in VASP, 4 runs (100 atoms): 304 to 603 s each on 16 vCPUs (AMD EPYC, Intel Xeon)."]}